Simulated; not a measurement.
{"material": "amorphous Hf₅₂Sc₄₈ oxynitride with 29% N", "nominal_atomic_percent": {"Hf": 20.5, "N": 17.57, "O": 43.02, "Sc": 18.92}, "how_its_cells_were_made": "The learned potential PET-MAD-S 1.6 cooled 6 melts of about 99 atoms (starting temperature 4400 to 4500 K) at 96 to 890 K/ps, with its pressure corrected to DFT's, to 45% of their starting temperature, and then to 300 K in a few ps. VASP, in r²SCAN+rVV10 without spin, then relaxed each glass's atoms and volume at 0 K. Springs kept the hot anions from pairing. So fast a quench leaves more disorder than a real glass has, and the composition may really crystallise or unmix.", "cell": "Number 5 of 6. One cell's values scatter about the glass's.", "atoms_in_the_cell": {"Hf": 21, "N": 18, "O": 42, "Sc": 18}, "structure": {"method": "A learned potential's quench, last relaxed in r²SCAN+rVV10 by our DFT code.", "cubic_cell_side_angstrom": 10.796, "positions_angstrom": {"Hf": [[0.28, 0.49, 1.3], [0.32, 8.54, 10.5], [8.39, 7.0, 0.37], [4.61, 2.64, 2.39], [2.59, 4.99, 2.17], [4.14, 0.89, 7.54], [0.2, 5.82, 8.39], [1.02, 2.61, 3.53], [5.78, 1.18, 10.43], [1.19, 8.41, 2.8], [3.4, 10.64, 1.89], [9.42, 0.33, 4.06], [9.1, 8.12, 3.38], [5.22, 8.75, 10.18], [7.64, 1.18, 7.47], [3.3, 6.1, 9.43], [0.07, 4.12, 0.52], [6.98, 9.36, 5.97], [5.55, 3.92, 7.74], [2.39, 3.67, 6.63], [8.52, 3.56, 9.42]], "N": [[4.29, 2.81, 6.63], [10.35, 9.79, 2.74], [2.92, 3.32, 3.3], [0.23, 1.36, 4.99], [0.87, 2.3, 0.18], [0.11, 7.36, 4.29], [10.52, 10.56, 10.24], [2.06, 1.82, 8.17], [0.63, 4.14, 5.45], [4.74, 0.62, 3.25], [0.5, 4.44, 2.47], [6.72, 10.29, 0.16], [3.94, 1.52, 0.65], [1.33, 7.14, 9.45], [5.83, 0.26, 6.32], [7.62, 0.73, 3.03], [8.84, 9.25, 5.05], [2.96, 10.41, 6.54]], "O": [[1.82, 0.97, 2.48], [8.83, 3.67, 4.19], [5.94, 9.06, 4.25], [9.24, 8.29, 9.87], [3.76, 8.09, 8.89], [8.19, 1.33, 5.53], [5.95, 1.99, 8.57], [6.97, 4.84, 9.26], [0.49, 9.42, 7.25], [1.04, 6.92, 6.82], [4.57, 4.69, 1.8], [5.56, 6.19, 3.97], [8.44, 6.27, 3.92], [6.85, 7.57, 9.78], [6.54, 5.15, 6.35], [7.04, 5.76, 1.29], [6.28, 7.78, 6.84], [2.66, 9.48, 3.53], [9.6, 5.59, 10.18], [9.95, 1.3, 7.43], [10.42, 3.73, 8.83], [1.71, 9.44, 1.0], [8.0, 3.23, 7.41], [10.29, 7.47, 1.36], [6.28, 3.16, 3.58], [10.02, 1.75, 2.5], [3.39, 7.88, 5.73], [2.03, 4.8, 8.24], [3.3, 5.19, 5.68], [9.25, 6.61, 7.45], [4.71, 8.97, 1.4], [7.53, 8.17, 1.97], [7.94, 10.0, 7.83], [4.63, 10.59, 9.29], [4.6, 6.63, 0.14], [2.11, 4.8, 0.17], [6.35, 2.79, 0.87], [8.96, 3.41, 0.63], [8.29, 1.52, 9.52], [4.35, 4.01, 9.61], [4.69, 5.81, 7.92], [2.5, 6.76, 3.02]], "Sc": [[0.13, 1.56, 9.16], [8.49, 10.16, 9.78], [5.56, 6.91, 2.17], [1.03, 0.45, 6.65], [8.07, 2.64, 2.33], [9.74, 2.81, 6.01], [5.74, 4.69, 0.17], [7.06, 4.9, 4.42], [2.38, 8.55, 7.43], [2.72, 2.77, 10.11], [7.27, 6.54, 8.0], [4.06, 9.81, 4.9], [10.19, 8.08, 6.3], [6.48, 10.0, 2.3], [4.88, 6.49, 5.91], [10.19, 5.21, 4.05], [6.3, 1.37, 4.56], [1.96, 6.48, 5.1]]}}, "density": {"method": "The volume that VASP's r²SCAN+rVV10 gave after the learned potential's quench.", "known_error": "It was 4% from the measured density (root mean square) in 45 oxide glasses and dense films.", "g_per_cm3": 7.23}, "thermal_conductivity": {"method": "Calculated by the harmonic theory of Allen and Feldman, in r²SCAN+rVV10 without spin, by our plane-wave PAW DFT code. That relaxed the cell's atoms again at its volume, to 0.003 eV/Å, and found its force constants by perturbation theory, at 500 eV and Γ. They were interpolated to 4×4×4 wavevectors, with the long-ranged forces of the Born charges. A mode's diffusivity sums its couplings to the others by the heat flux, and we gave that sum's delta function a Gaussian's standard deviation of 1.2 meV, which is four spacings of the lower half of the modes. The modes have Bose–Einstein statistics, and the structure is frozen at every temperature. Anharmonicity, the long free paths of sound waves, any electrons' heat and a film's interfaces are left out.", "known_error": "It usually reads low, and it failed its check on films. For about 55 bulk oxide glasses at room temperature, it gave a median 0.8 of the measured value, and 0.65 to 1.1 for eight in ten. About a quarter of those were measured as diffusivities, which we multiplied by our own heat capacities. For 19 oxide and nitride films the median was 0.8 too, but that range was 0.5 to 1.6, and it predicted the changes between one laboratory's films no better than assuming none. In–Zn and In–Ga–Zn oxides read 0.45 to 0.75, and no oxide of Hf or Zr could be checked. Other temperatures are nearly unchecked, and the cold values can be much lower still, as Si₃N₄'s was at 100 K.", "at_300_k_w_per_m_k": 0.833, "along_x_y_and_z_at_300_k_w_per_m_k": [0.869, 0.868, 0.761], "by_temperature_w_per_m_k": {"100 K": 0.386, "150 K": 0.552, "200 K": 0.678, "250 K": 0.768, "300 K": 0.833, "400 K": 0.912, "500 K": 0.956, "600 K": 0.982}}, "dielectric_response": {"method": "Perturbation theory in r²SCAN+rVV10 by our DFT code, on a shifted 2×2×2 mesh, with the ions' part from the harmonic modes at Γ. One soft mode can dominate that part in a cell.", "known_error": "These weren't themselves checked against measurements. In 356 oxide cells both constants were a median 2% above those of a method in VASP, whose static constant erred by about 25% against measured oxides. That one was 1.6 to 1.8 times too high for five of nine films with much La or Zr, and only 0.4 to 0.6 of the four highest measured constants, those of Nb₂O₅, SrTa₂O₆, LaLuO₃ and a bismuth borate.", "electronic_dielectric_constant": 5.23, "static_dielectric_constant": 23.3, "mean_born_charges_e": {"Hf": 4.75, "N": -3.17, "O": -2.63, "Sc": 3.76}}, "notes_on_the_results": {"remarks": ["2 of the 6 melts showed Bragg peaks at first, and ended amorphous only when cooled again, faster."]}, "run_times": ["r²SCAN+rVV10 relaxation, perturbation theory with a field and Allen–Feldman sums in our DFT code (99 atoms): 766 s on 16 vCPUs (AMD EPYC)."]}